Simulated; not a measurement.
{"formula": "C14H12BrF3O2", "space_group": "P2_1", "property": "effective masses", "method": {"name": "r²SCAN+rVV10 without spin–orbit coupling or phonons, as the bare bands' conductivity masses, averaged over each edge's carriers at 300 K", "program": "The DFT code and BoltzTraP2 26.3.1"}, "notes": ["A carrier's mass is the harmonic mean over directions.", "The distance to the next band is the least at one k-point, among the states within 0.1 eV of the edge.", "A density-of-states mass gives the effective density of states at 300 K, and can lie under the conductivity mass where a band isn't parabolic.", "Values are capped at 50 mₑ. A heavier mass is only rough, and the interpolation's noise can make it far too light.", "Coordinates of k are in the reciprocal axes of the conventional cell.", "The remaining notes are on the crystal's structure and ground state.", "In a crystal of molecules, the gap in r²SCAN+rVV10 was typically 35 to 45% narrower than by G₀W₀ in our tests."], "values": {"electron_mass_mₑ": 7.1, "electron_masses_by_direction_mₑ": {"along b": 3.9, "at 3° from c": 6.7, "at 3° from the normal to the bc plane": "over 50"}, "electron_density_of_states_mass_mₑ": 6.2, "effective_density_of_conduction_states_at_300_K_per_cm3": 3.9e+20, "conduction_bottom_at": "zone-boundary point k = (0, 0, 0.5)", "distance_to_the_next_conduction_band_eV": 0.03, "hole_mass_mₑ": 36, "hole_masses_by_direction_mₑ": {"at 2° from [101]": 24, "along b": 26, "at 14° from [10−1]": "over 50"}, "hole_density_of_states_mass_mₑ": 20, "effective_density_of_valence_states_at_300_K_per_cm3": 2.3e+21, "valence_top_at": "zone-boundary point k = (0.5, 0, 0)", "distance_to_the_next_valence_band_eV": 0.0}, "structure": {"cell": {"a": 7.831, "b": 9.422, "c": 9.585, "beta": 110.11}, "sites": [["C", "2a", 0.0102, 0, 0.1579], ["C", "2a", 0.0288, 0.5929, 0.7447], ["C", "2a", 0.0833, 0.372, 0.8752], ["C", "2a", 0.1581, 0.5602, 0.6808], ["C", "2a", 0.2154, 0.3364, 0.8137], ["C", "2a", 0.2312, 0.0396, 0.6296], ["C", "2a", 0.2513, 0.4322, 0.7161], ["C", "2a", 0.3182, 0.1975, 0.8567], ["C", "2a", 0.3701, 0.1343, 0.7321], ["C", "2a", 0.3734, 0.8, 0.0437], ["C", "2a", 0.3768, 0.6294, 0.3812], ["C", "2a", 0.4604, 0.2613, 0.1344], ["C", "2a", 0.4668, 0.6699, 0.2723], ["C", "2a", 0.492, 0.2101, 0.9955], ["H", "2a", 0.0507, 0.2987, 0.9498], ["H", "2a", 0.1134, 0.0236, 0.1098], ["H", "2a", 0.1011, 0.0957, 0.5939], ["H", "2a", 0.2601, 0.0056, 0.532], ["H", "2a", 0.1852, 0.633, 0.6036], ["H", "2a", 0.2296, 0.1216, 0.8846], ["H", "2a", 0.2125, 0.9469, 0.6915], ["H", "2a", 0.3505, 0.407, 0.6642], ["H", "2a", 0.3729, 0.1867, 0.1652], ["H", "2a", 0.3953, 0.3654, 0.118], ["H", "2a", 0.4118, 0.7691, 0.7732], ["H", "2a", 0.4491, 0.6027, 0.9852], ["O", "2a", 0.2834, 0.8952, 0.9713], ["O", "2a", 0.3533, 0.7689, 0.1764], ["Br", "2a", 0.1013, 0.2664, 0.3072], ["F", "2a", 0.2018, 0.5915, 0.3108], ["F", "2a", 0.3722, 0.7401, 0.47], ["F", "2a", 0.4579, 0.5214, 0.4698]], "relaxed_in": "r²SCAN+rVV10", "starting_structure": "a measured one from the Crystallography Open Database"}, "ground_state": {"method": "r²SCAN+rVV10", "program": "dft", "energy_above_hull_meV_per_atom": 236, "magnetic_order": "none"}, "notes_on_the_results": {"notes": ["Electrons, whose edge lies at the zone-boundary point k = (0, 0, 0.5): 3.87 mₑ along b, 6.74 at 3° from c and 54 at 3° from the normal to the bc plane, with a harmonic mean of 7.06. Their density-of-states mass, with all bands and valleys, is 6.22 mₑ. At the edge's own wavevector, the next band lies 0.24 eV higher. Among the states within 0.1 eV of the edge, that vertical distance falls to about 0.03 eV.", "Holes, whose edge lies at the zone-boundary point k = (0.5, 0, 0): 24.1 mₑ at 2° from [101], 26.1 along b and 320 at 14° from [10−1], with a harmonic mean of 36.2. Their density-of-states mass, with all bands and valleys, is 20.2 mₑ. At the edge's own wavevector, the next band lies 0.11 eV lower. Among the states within 0.1 eV of the edge, that vertical distance falls to zero.", "The remaining notes are on the crystal's structure and ground state.", "Its volume ends 7% smaller than in the measured structure from which it began. The calculation leaves out thermal and zero-point expansion."], "on_the_method": {"known_error": "We have no test on crystals of molecules or on bands as narrow as its electrons' and holes', whose masses depend strongly on the functional, and whose real carriers often hop as small polarons."}}, "run_times": {"this_property": ["r²SCAN+rVV10 single point with band energies, 6 runs (64 atoms, 16 k-points): from 17 s (bands at 1 k-point) to 4.0 min (bands at 320 k-points) on 16 vCPUs, summing to 9.8 min.", "BoltzTraP2, band interpolation and Boltzmann transport (64 atoms, 8 bands, 256 irreducible k-points): 3 s on 4 vCPUs (AMD EPYC).", "Together these used 2.6 vCPU-hours."]}}